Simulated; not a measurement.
{"material": "Cmcm HfGe₂(010) on P6₃/mmc Cd(0001)", "family": "joints between two conductors", "design": {"substrate": "Cd", "film": "HfGe2", "fit": 1}, "method": "One abrupt interface between two stoichiometric slabs in vacuum, at 0 K, with the film strained to the substrate. Indices are on the axes of each space group's standard setting. Each crystal was relaxed beforehand in r²SCAN+rVV10 in VASP. The learned potential PET-MAD ranked its faces and endings, and with D3 chose the arrangement, and but for magnetic metals and some other magnets set the film's thinning and inner displacements and each slab's far face, which DFT holds as they are. r²SCAN+rVV10 in our DFT code (PAW, 480 eV, dipole correction) relaxed up to 6 Å on each side of the interface, and the same atoms of each slab alone, for up to three pairs of endings. The values are those of the pair with the highest work of separation less the cost of its two cuts, which is the potential's less what the bare slabs gain in DFT.", "check_against_measurements": {"summary": "The works were compared with published values for 30 pairs. The 6 pairs of solid elements, whose values rest on estimated surface energies, were 0.27 J/m² off (root mean square), but the 24 of a metal on a carbide, nitride or boride, mostly measured as liquid drops and then raised by 28% (the median by which the solid metals' calculated surface energies exceed their liquids' measured surface tensions), were 1.3 J/m² too high on average, and their differences hardly beat predicting none (1.15 against 1.26 J/m²). The work functions of 41 faces, nearly all of elements, were 0.31 eV off, and 0.11 eV too low on average. Works between other compounds, and the distance, are unchecked. About a fifth of the library was added after this comparison: most of its magnets, ordered alloys and semimetals, every crystal of over 24 atoms, and those with Pr, Nd or a noble gas.", "properties": {"work of separation": {"bar": "missed, with an error in a change of 1.18 J/m², against a bar of 0.45 and 1.44 for predicting no change", "least_change_taken_as_resolved": "1.45 J/m²"}, "contact potential": {"bar": "missed, with an error in a change of 0.41 eV, against a bar of 0.30 and 0.82 for predicting no change", "least_change_taken_as_resolved": "0.45 eV"}}}, "warnings": ["Nothing tests how far the two crystals would react in time, or whether this interface could be grown. Other faces, endings or oxygen contents can give very different values."], "substrate": {"formula": "Cd", "space_group": "P6_3/mmc", "lattice_lengths_A": [2.981, 2.981, 5.549], "face": "(0001)", "cells_in_the_ending": 1, "outer_planes_before_relaxing": "Cd, Cd at 2.8 Å", "bare_work_function_eV": 3.83}, "film": {"formula": "HfGe2", "space_group": "Cmcm", "lattice_lengths_A": [3.78, 14.938, 3.733], "face": "(010)", "cells_in_the_ending": 1, "outer_planes_before_relaxing": "Hf, Ge at 0.7 Å, Ge at 2.5 Å", "on_the_relaxed_bare_face": "each element's outermost atom lies at a depth of 0.0 Å for Ge and 0.2 Å for Hf", "note": "The lattice lengths are the unstrained crystal's, and the bare levels the strained film's.", "bare_work_function_eV": 3.9}, "fit": "5 cells of HfGe₂(010) on 9 of Cd(0001), with [101] along [1-100], in 69.3 Å² and 105 atoms; the film is strained by +1.1% and −2.9% in the plane and +1.0% along its normal", "values": {"work_of_separation_J_per_m2": 1.63, "shortest_distance_across_A": 2.87, "contact_potential_eV": 0.07}, "standard_errors": {}, "definitions": {"work_of_separation_J_per_m2": "The energy to part the interface into two relaxed slabs, with the film still strained.", "shortest_distance_across_A": "The shortest distance between an atom of the substrate and one of the film.", "contact_potential_eV": "The film's work function less the substrate's, on the bare faces that join."}, "search": ["the learned potential PET-MAD, with D3's dispersion, relaxed 32 placings of 2 pairs of endings, and has a work of separation of 1.58 J/m² for this one", "Cd ends, before relaxing and in one cell of its face, in Cd, Cd at 2.8 Å", "HfGe₂ ends, before relaxing and in one cell of its face, in Hf, Ge at 0.7 Å, Ge at 2.5 Å"], "other_endings": ["in the same DFT with HfGe₂ ending in Ge₂, Hf at 2.2 Å, Ge at 2.9 Å, which ranks 0.55 J/m² behind: contact potential +1.40 eV and work of separation 1.20 J/m², with a bare work function of 5.23 eV for HfGe₂ and Ge–Cd nearest across (its joined cell's furthest atom, of Cd, moved 0.11 Å)"], "bonding": "shortest distance across 2.87 Å (Ge–Cd, the film's atom first); contacts within 1.17 times their covalent radii and 0.7 Å of both atoms' shortest: Ge–Cd 7.2 per nm² at 2.87–3.05 Å, Hf–Cd 21.7 per nm² at 3.08–3.57 Å", "structure": {"cell_A": [[0.0, 5.163, 0.0], [-13.414, -2.582, 0.0], [0.0, 0.0, 40.32]], "symbols": "Cd Cd Cd Cd Cd Cd Cd Cd Cd Cd Cd Cd Cd Cd Cd Cd Cd Cd Cd Cd Cd Cd Cd Cd Cd Cd Cd Cd Cd Cd Cd Cd Cd Cd Cd Cd Cd Cd Cd Cd Cd Cd Cd Cd Cd Ge Ge Hf Ge Ge Hf Ge Ge Hf Ge Ge Hf Ge Ge Hf Ge Ge Hf Ge Ge Hf Ge Ge Hf Ge Ge Hf Ge Ge Hf Ge Ge Hf Ge Ge Hf Ge Ge Hf Ge Ge Hf Ge Ge Hf Ge Ge Hf Ge Ge Hf Ge Ge Hf Ge Ge Hf Ge Ge Hf", "substrate_atoms": 45, "positions_from_the_learned_potential_A": [[-10.44, 0.86, 7.07], [-11.93, 1.72, 9.88], [-10.43, 0.86, 12.6], [-11.94, 1.72, 15.2], [-10.39, 0.88, 17.7], [-7.46, 0.86, 7.07], [-8.95, 1.72, 9.88], [-7.45, 0.86, 12.6], [-8.89, 1.73, 15.3], [-7.4, 0.9, 18.16], [-8.95, -1.72, 7.07], [-10.44, -0.86, 9.88], [-8.94, -1.72, 12.6], [-10.44, -0.88, 15.3], [-9.05, 3.39, 17.99], [-4.48, 0.86, 7.07], [-5.96, 1.72, 9.88], [-4.47, 0.86, 12.6], [-5.97, 1.73, 15.33], [-4.46, 0.82, 17.97], [-5.97, 3.44, 7.07], [-7.46, -0.86, 9.88], [-5.96, 3.44, 12.6], [-7.47, -0.84, 15.34], [-6.11, 3.47, 18.08], [-1.5, 0.86, 7.07], [-2.98, 1.72, 9.88], [-1.49, 0.86, 12.6], [-3.0, 1.7, 15.32], [-1.46, 0.78, 17.93], [-2.99, 3.44, 7.07], [-4.47, -0.86, 9.88], [-2.98, 3.44, 12.6], [-4.55, -0.85, 15.26], [-3.08, 3.48, 17.7], [-11.93, -1.72, 7.07], [-0.0, 1.72, 9.88], [-11.92, -1.72, 12.6], [-0.02, 1.73, 15.25], [-12.04, -1.81, 17.87], [-0.0, 3.44, 7.07], [-1.49, 4.3, 9.88], [-13.41, 0.86, 12.6], [-1.5, 4.3, 15.23], [-0.02, 3.42, 17.95], [-1.41, 0.66, 33.25], [-1.41, 3.24, 33.23], [-2.75, 1.95, 30.94], [-0.07, 1.94, 30.52], [-4.1, 0.65, 28.65], [-1.41, 0.65, 27.92], [-0.07, 1.94, 25.76], [-2.75, 1.94, 25.76], [-1.36, 3.3, 23.63], [-1.52, 0.77, 22.72], [-2.77, 2.03, 20.08], [-2.76, 4.6, 20.61], [-6.78, 0.66, 33.25], [-6.78, 3.24, 33.23], [-8.12, 1.95, 30.94], [-5.44, 1.94, 30.52], [-9.46, 0.65, 28.65], [-6.78, 0.65, 27.92], [-5.44, 1.94, 25.76], [-8.12, 1.94, 25.76], [-6.78, 3.23, 23.62], [-6.78, 0.64, 22.84], [-8.16, 1.91, 21.01], [-8.13, -0.67, 20.69], [-4.1, 3.24, 33.25], [-4.09, 0.66, 33.23], [-5.44, -0.64, 30.94], [-2.76, 4.53, 30.52], [-6.78, 3.23, 28.65], [-4.1, 3.23, 27.92], [-2.75, 4.53, 25.76], [-5.44, -0.64, 25.76], [-4.12, 0.61, 23.63], [-3.99, 3.16, 22.7], [-5.43, -0.65, 20.96], [-5.43, 1.93, 20.68], [-12.15, 0.66, 33.25], [-12.14, -1.92, 33.23], [-0.07, 4.53, 30.94], [-10.8, 1.94, 30.52], [-1.41, 3.23, 28.65], [-12.15, 0.65, 27.92], [-10.8, 1.94, 25.76], [-0.07, 4.53, 25.76], [-12.2, -2.0, 23.62], [-12.03, 0.53, 22.7], [-0.09, 4.49, 21.17], [-0.07, 1.9, 20.63], [-9.46, 3.24, 33.25], [-9.46, 0.66, 33.23], [-10.8, -0.64, 30.94], [-8.12, -0.64, 30.52], [-12.15, -1.93, 28.65], [-9.46, 3.23, 27.92], [-8.12, -0.64, 25.76], [-10.8, -0.64, 25.76], [-9.44, 0.72, 23.63], [-9.56, -1.83, 22.73], [-10.8, -0.57, 20.07], [-10.84, 2.0, 20.62]], "relaxed_positions_A": [[-10.44, 0.86, 7.07], [-11.93, 1.72, 9.88], [-10.43, 0.86, 12.6], [-11.93, 1.74, 15.2], [-10.38, 0.87, 17.74], [-7.46, 0.86, 7.07], [-8.95, 1.72, 9.88], [-7.45, 0.86, 12.6], [-8.89, 1.75, 15.31], [-7.41, 0.94, 18.18], [-8.95, -1.72, 7.07], [-10.44, -0.86, 9.88], [-8.94, -1.72, 12.6], [-10.44, -0.85, 15.31], [-9.0, 3.42, 17.94], [-4.48, 0.86, 7.07], [-5.96, 1.72, 9.88], [-4.47, 0.86, 12.6], [-5.97, 1.74, 15.25], [-4.45, 0.85, 17.93], [-5.97, 3.44, 7.07], [-7.46, -0.86, 9.88], [-5.96, 3.44, 12.6], [-7.46, -0.83, 15.27], [-6.04, 3.52, 18.16], [-1.5, 0.86, 7.07], [-2.98, 1.72, 9.88], [-1.49, 0.86, 12.6], [-2.99, 1.73, 15.32], [-1.47, 0.8, 17.93], [-2.99, 3.44, 7.07], [-4.47, -0.86, 9.88], [-2.98, 3.44, 12.6], [-4.54, -0.84, 15.3], [-3.05, 3.46, 17.74], [-11.93, -1.72, 7.07], [-0.0, 1.72, 9.88], [-11.92, -1.72, 12.6], [-0.02, 1.75, 15.21], [-11.99, -1.78, 17.88], [-0.0, 3.44, 7.07], [-1.49, 4.3, 9.88], [-13.41, 0.86, 12.6], [-1.5, 4.33, 15.22], [-0.0, 3.43, 17.96], [-1.41, 0.64, 33.32], [-1.41, 3.21, 33.29], [-2.76, 1.92, 31.0], [-0.07, 1.92, 30.58], [-4.1, 0.62, 28.72], [-1.41, 0.63, 27.99], [-0.07, 1.92, 25.82], [-2.75, 1.92, 25.82], [-1.35, 3.28, 23.67], [-1.5, 0.73, 22.8], [-2.76, 1.98, 20.2], [-2.76, 4.57, 20.65], [-6.78, 0.64, 33.32], [-6.78, 3.21, 33.29], [-8.12, 1.92, 31.0], [-5.44, 1.92, 30.58], [-9.46, 0.62, 28.72], [-6.78, 0.63, 27.99], [-5.44, 1.92, 25.82], [-8.12, 1.92, 25.82], [-6.77, 3.2, 23.67], [-6.78, 0.61, 22.94], [-8.15, 1.89, 21.1], [-8.12, -0.7, 20.69], [-4.1, 3.22, 33.32], [-4.09, 0.63, 33.29], [-5.44, -0.66, 31.0], [-2.76, 4.5, 30.58], [-6.78, 3.21, 28.72], [-4.1, 3.21, 27.99], [-2.75, 4.5, 25.82], [-5.44, -0.66, 25.82], [-4.11, 0.57, 23.67], [-4.01, 3.13, 22.79], [-5.42, -0.69, 21.09], [-5.44, 1.88, 20.7], [-12.15, 0.64, 33.32], [-12.14, -1.95, 33.29], [-0.07, 4.5, 31.0], [-10.8, 1.92, 30.58], [-1.41, 3.21, 28.72], [-12.15, 0.63, 27.99], [-10.8, 1.92, 25.82], [-0.07, 4.5, 25.82], [-12.2, -2.03, 23.67], [-12.05, 0.51, 22.79], [-0.08, 4.47, 21.18], [-0.07, 1.88, 20.66], [-9.46, 3.22, 33.32], [-9.46, 0.63, 33.29], [-10.8, -0.66, 31.0], [-8.12, -0.67, 30.58], [-12.15, -1.96, 28.72], [-9.46, 3.21, 27.99], [-8.12, -0.67, 25.82], [-10.8, -0.66, 25.82], [-9.44, 0.69, 23.68], [-9.54, -1.86, 22.8], [-10.79, -0.6, 20.2], [-10.83, 1.98, 20.65]], "largest_force_eV_per_A": 0.033}, "run_times": ["structure search with the learned potential PET-MAD and D3 (105 atoms): 144 s on 16 vCPUs (AMD EPYC).", "r²SCAN+rVV10 relaxation of a slab in our DFT code, 5 runs (45 to 105 atoms): 63 to 498 s each on 16 vCPUs (AMD EPYC, Intel Xeon).", "r²SCAN+rVV10 single point of a slab in our DFT code, 2 runs (105 atoms): 367 to 374 s each on 60 vCPUs (Intel Xeon).", "r²SCAN+rVV10 single point of a slab in our DFT code, 3 runs (45 to 60 atoms): 85 to 167 s each on 16 vCPUs (AMD EPYC)."]}